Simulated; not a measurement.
{"film": "amorphous InGaZnO₄", "defect": "one H in an oxygen vacancy", "method": "Plane-wave PAW DFT in VASP 6.6.1, with the potentials In_d, Ga_d_GW, Zn, O and H, at 450 eV, in a periodic amorphous cell of about 72 metal atoms, made self-consistent at the one k-point (¼, ¼, ¼). Each run begins with a rough one in PBEsol, which in a charged cell gives a BRMIX warning, as it starts from neutral atoms. Every run is a single point at a structure that r²SCAN relaxed in our DFT code, in a cell that a learned potential had quenched. A defect's structure is a minimum from a search about one site. It needn't be the lowest there, nor its charge the stable one. The cell has one defect for about 100 O, and a uniform background cancels any charge. Its O are matched to the perfect film's by the least movement, which also names any vacant site, and a distance from the defect is from the nearest of that site and its H. r²SCAN and LAK are meta-GGAs, and HSE06 is a screened hybrid. A quadrupole coupling, as NMR sees it, is C_Q = eQV_zz/h, where V_zz is the largest principal value in size of the electric field gradient at the nucleus, with the atoms at rest and no spin. η is that tensor's asymmetry, from 0 to 1, and near 1 the sign of C_Q means little. Q is 2.85783 for ²H, −25.58 for ¹⁷O, 772 for ¹¹⁵In, 107 for ⁷¹Ga and 122 for ⁶⁷Zn, in mb (Pyykkö, Mol. Phys. 116, 1328, 2018), the last good to 8%. The cores are frozen, so their polarisation is left out. The atoms described are any H, any hydroxyl's O, the nearest metal to any H on metal and, where electrons are trapped, the nearby metal or pair of metals whose spheres gain most s electrons in r²SCAN. Beside an H, those must also match the metals that hold the electrons in our DFT code. If that leaves no O or no metal, the most changed one is added, which is that within 4 Å whose 1s level the defect moves most, up or down. In, Ga and Zn count as bonded to O within 2.65, 2.35 and 2.5 Å, and to H within 2.45, 2.2 and 2.25, and H to O within 1.3.", "film's_making": "The film is modelled by 8 cubic, periodic and stoichiometric cells of 168 atoms, with no surface and no hydrogen of their own. A learned potential cooled each from a melt, at 10 K/ps from 1,900 to 700 K, at no pressure. r²SCAN relaxed the cells to zero pressure, though a cube keeps a shear stress of about 1 GPa, and aged them: it put a vacancy (neutral, and +2) or a proton at each O, or a hydride beside each metal atom, relaxed, undid that and relaxed again, and kept any form that was over 0.04 eV lower with no O–O or metal–metal bond. A wider search can still find lower ones. A sputtered or ALD film isn't made so, and its structure may differ.", "known_errors": "Against PySCF's r²SCAN with all electrons in 11 small molecules, the gradients at In, Ga and Zn were on average 10 to 12% too small with the usual potentials, and 2 to 4% with semicore ones, which free the next s and p shells. With either they were about 4% too small at O, and 3% too large at H. In four cells of amorphous InGaZnO₄, semicore potentials raised In's by 10%, Ga's by 9% and Zn's by 4%. No value here is corrected for that. In five defects' cells with the usual potentials, a cutoff of 600 eV or four k-points moved an element's in r²SCAN by under 1% on average. No larger cell was tried, and no second code has repeated a film.", "lab_check": "Against seven measured couplings of Zn, Ga and O in crystalline oxides and hydroxides, r²SCAN's median miss was 20%, which misses our bar of 15%, LAK's 20% and HSE06's 18%. r²SCAN's were 20 to 26% too small at three Ga, 43% at the one Zn, and up to 17% too large at three O. With semicore potentials, which we tried afterwards, its median miss was 18%. We found none at In or H, or in a film.", "series": "Quadrupole couplings: single H atoms in oxygen vacancies in amorphous InGaZnO₄", "cell": {"name": "cell 3, site 119", "atoms_with_no_defect": "In24 Ga24 Zn24 O96", "side_Å": 12.92, "film's_density_g/cm³": 5.84}, "charge": "−1", "hydrogen_is": "H on metal", "metals_about_the_vacant_site_in_the_perfect_film": "InGaZn2", "atoms_within_4_Å_of_the_defect_or_described_below,_by_their_numbers_in_this_cell,_xyz_in_Å": "the vacant site: -0.44 0.22 -0.28; H 167: 0.00 0.00 0.00; Zn 71: 1.01 0.53 1.17; Zn 55: 0.32 -1.24 -1.22; O 122: -2.21 1.65 0.18; O 152: 0.09 0.16 -2.56; In 18: 0.61 2.08 -1.86; O 117: 0.17 -2.66 0.06; Ga 26: -3.03 -0.02 0.40; O 155: 0.24 -0.57 2.63; O 98: 1.80 2.02 -0.15; O 151: -2.74 -1.15 -1.00; In 14: -0.72 -2.26 1.87; Zn 70: -1.92 -0.78 -2.84; O 95: 2.41 -1.40 -1.56; O 139: 2.82 -0.55 1.41; O 161: -2.48 -1.04 1.95; Ga 41: -2.63 2.35 -1.48; Zn 49: -1.56 2.84 1.70; O 142: -1.06 3.39 -1.58; O 145: -2.77 1.12 -2.82; O 115: 1.68 2.09 2.57; Ga 30: 3.69 -0.72 -0.19; O 88: -0.93 -2.56 -2.96; O 149: -1.08 1.85 3.32; In 1: -5.21 0.83 1.46", "about_this_form": ["Its H is bonded as at charge +1, and metals nearby trap the two further electrons. Except in Ga-rich films with no In, such forms nearly always lie over their site's form at +1 in HSE06, even with the Fermi level at the conduction edge."], "nuclei": [{"nucleus": "²H of atom 167", "is": "an H on metal", "neighbours_(and_how_many_O_each_metal_has)": "Zn at 1.64 Å (4 O), Zn at 1.77 Å (3 O); nearest O at 2.57 and 2.67 Å", "C_Q_MHz": {"r²SCAN": 0.06, "LAK": 0.062, "HSE06": 0.063}, "η": {"r²SCAN": 0.21, "LAK": 0.19, "HSE06": 0.23}}, {"nucleus": "¹⁷O of atom 122", "is": "the most changed O within 4 Å", "neighbours_(and_how_many_O_each_metal_has)": "Ga at 1.85 Å (4 O), Ga at 1.87 Å (3 O), Zn at 2.03 Å (4 O)", "from_the_defect_Å": 2.32, "in_the_perfect_film": "Ga at 1.86 Å (4 O), Ga at 1.90 Å (4 O), In at 2.16 Å (5 O)", "moved_from_there_Å": 1.03, "in_the_perfect_film_in_r²SCAN": {"C_Q_MHz": 5.5, "η": 0.5}, "C_Q_MHz": {"r²SCAN": 5.68, "LAK": 5.39, "HSE06": 5.88}, "η": {"r²SCAN": 0.28, "LAK": 0.3, "HSE06": 0.28}}, {"nucleus": "⁶⁷Zn of atom 71", "is": "the nearest metal to an H on metal", "neighbours": "O at 1.98, 2.12, 2.14 and 2.20 Å; H at 1.64 Å; nearest metal Zn at 2.69 Å", "from_the_defect_Å": 1.64, "in_the_perfect_film": "O at 1.96, 2.03, 2.05, 2.14 and 2.30 Å; nearest metal Zn at 2.68 Å", "moved_from_there_Å": 0.09, "in_the_perfect_film_in_r²SCAN": {"C_Q_MHz": 26.1, "η": 0.72}, "C_Q_MHz": {"r²SCAN": 25.3, "LAK": 26.1, "HSE06": 25.9}, "η": {"r²SCAN": 0.24, "LAK": 0.24, "HSE06": 0.25}}, {"nucleus": "¹¹⁵In of atom 1", "is": "a metal with a share of the trapped electrons", "neighbours": "O at 2.10, 2.17 and 2.22 Å; nearest metal Ga at 2.57 Å", "from_the_defect_Å": 5.11, "in_the_perfect_film": "O at 2.10, 2.14, 2.16, 2.20 and 2.27 Å; nearest metal In at 3.22 Å", "moved_from_there_Å": 0.43, "s_electrons_gained_in_r²SCAN": 0.2, "in_the_perfect_film_in_r²SCAN": {"C_Q_MHz": 93, "η": 0.73}, "C_Q_MHz": {"r²SCAN": -337, "LAK": -352, "HSE06": -363}, "η": {"r²SCAN": 0.64, "LAK": 0.6, "HSE06": 0.61}}, {"nucleus": "⁷¹Ga of atom 26", "is": "a metal with a share of the trapped electrons", "neighbours": "O at 1.82, 1.87 and 1.94 Å; nearest metal In at 2.57 Å", "from_the_defect_Å": 2.69, "in_the_perfect_film": "O at 1.79, 1.86, 1.86 and 1.90 Å; nearest metal Ga at 2.95 Å", "moved_from_there_Å": 0.91, "s_electrons_gained_in_r²SCAN": 0.07, "in_the_perfect_film_in_r²SCAN": {"C_Q_MHz": -14.1, "η": 0.77}, "C_Q_MHz": {"r²SCAN": -20.2, "LAK": -20.7, "HSE06": -21.3}, "η": {"r²SCAN": 0.91, "LAK": 0.87, "HSE06": 0.89}}], "other_atoms_within_4_Å": {"columns": "the atom (and its neighbours), its distance from the defect in Å, C_Q in MHz in the perfect film in r²SCAN, the same here in r²SCAN, LAK and HSE06, and η here in r²SCAN", "rows": ["Zn 55 (3 O and 1 H, was 5 O) 1.77 -31.2 -30.8 -31.2 -32.1 0.37", "O 152 (InGaZn2, was InGa2Zn) 2.34 1.93 3.44 3.22 3.61 0.68", "In 18 (5 O, was 6 O) 2.65 -208 -196 -194 -207 0.36", "O 117 (InGaZn) 2.67 5.25 4.96 4.64 5.15 0.08", "O 155 (In2Zn, was In2Zn2) 2.70 3.88 4.28 4.02 4.48 0.04", "O 98 (In2GaZn) 2.71 -1.43 -1.23 -1.10 -1.41 0.35", "O 151 (GaZn2) 2.77 4.44 4.56 4.30 4.70 0.64", "In 14 (5 O) 3.02 306 237 234 251 0.56", "Zn 70 (6 O, was 5 O) 3.12 10.7 -11.5 -11.8 -11.7 0.46", "O 95 (InGa2Zn) 3.20 3.35 -3.14 -3.05 -3.22 0.54", "O 139 (GaZn3) 3.20 -3.90 -3.98 -3.81 -4.13 0.80", "O 161 (InGaZn2) 3.27 1.94 2.17 2.05 2.18 0.46", "Ga 41 (4 O) 3.28 6.3 16.3 16.4 17.2 0.74", "Zn 49 (4 O, was 3 O) 3.47 51.9 7.4 7.6 7.8 0.75", "O 142 (In3Ga) 3.48 2.66 2.38 2.31 2.43 0.37", "O 145 (InGaZn) 3.55 5.49 -4.63 -4.36 -4.82 0.92", "O 115 (InGaZn2) 3.72 3.03 2.69 2.41 2.88 0.12", "Ga 30 (4 O) 3.77 16.9 27.4 27.5 28.5 0.21", "O 88 (InGaZn, was InGaZn2) 3.89 -3.24 3.69 3.52 3.87 0.82", "O 149 (GaZn2) 3.95 5.83 5.85 5.54 5.98 0.64"]}, "run_times": ["r²SCAN ground state, with core levels and field gradients, in VASP, 2 runs (168 atoms): 440 to 718 s each on 16 vCPUs (AMD EPYC).", "LAK ground state, with core levels and field gradients, in VASP (168 atoms): 791 s on 16 vCPUs (AMD EPYC).", "HSE06 ground state, with core levels and field gradients, in VASP (168 atoms): 3,491 s on 16 vCPUs (AMD EPYC)."]}